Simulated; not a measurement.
{"formula": "SrCr2B6", "space_group": "Immm", "property": "Bader charges", "method": {"name": "r²SCAN, with Bader's analysis of the density", "program": "our DFT code", "known_error": "In our tests on over 100 crystals, our DFT code's and VASP's mean charges of an element differed by 0.01 e in the median, and by about 0.3 e at most, in perchlorates, where our DFT code's match a calculation with all the electrons."}, "notes": ["Sites are numbered by element in the order of the structure's list, and are given only where an element's atoms differ by 0.05 e or more.", "A Bader charge is not an oxidation state: in a salt it's usually smaller, and in an alloy it also counts how the atoms share the space.", "Our own script averages the atoms' charges, and gives any maximum of the density on a bond between two like atoms of a non-metal or metalloid to those atoms.", "Electrons between the atoms, as in an electride, count as an atom's unless the density has a maximum there.", "The remaining notes are on the crystal's structure and ground state.", "r²SCAN puts the magnetic metals Cr, Fe and Co too low in energy beside many of their compounds, so one that has been made can seem unstable, most of all where that element is among its competing phases.", "r²SCAN can give a metal moments that are too large, or that the real one lacks, and can choose the wrong order."], "structure": {"cell": {"a": 3.088, "b": 6.726, "c": 8.374}, "sites": [["Sr", "2a", 0, 0, 0], ["Cr", "4j", 0.5, 0, 0.3445], ["B", "4h", 0, 0.1338, 0.5], ["B", "8l", 0, 0.2316, 0.3011]], "relaxed_in": "r²SCAN", "starting_structure": "a calculated one from the Alexandria database"}, "values": {"mean_charges_e": {"Sr": 1.32, "Cr": 1.0, "B": -0.55}, "charges_of_unlike_sites_e": {"B1": -0.61, "B2": -0.52}, "mean_basin_volumes_Å3": {"Sr": 14.9, "Cr": 8.9, "B": 9.0}}, "ground_state": {"method": "r²SCAN", "program": "our DFT code", "energy_above_hull_meV_per_atom": 86, "magnetic_order": "antiferromagnetic"}, "run_times": {"this_property": ["Our DFT code, r²SCAN single point with Bader charges (18 atoms, 567 k-points, spin-polarised): 44 s on 16 vCPUs (AMD EPYC)."]}}